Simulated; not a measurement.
{"formula": "SrLaCuSe3", "space_group": "Pnma", "property": "band gap", "method": {"name": "HSE06, without phonons or spin–orbit coupling, but for the values that name the coupling", "program": "dft", "known_error": "In our tests on 80 compounds of Cu or Ag, HSE06 missed the measured gap by 0.35 eV on average, and was usually too narrow."}, "notes": ["HSE06's band edges were sought on its k-mesh, at points where the ground state's bands lie at or near their edges, and where its own levels pointed to a narrower gap. So a place that symmetry doesn't fix is usually taken from those bands, and is only rough.", "Coordinates of k are in the reciprocal axes of the conventional cell."], "structure": {"cell": {"a": 8.546, "b": 4.159, "c": 16.811}, "sites": [["Sr", "4c", 0.2376, 0.25, 0.0341], ["La", "4c", 0.4106, 0.25, 0.787], ["Cu", "4c", 0.3758, 0.25, 0.3635], ["Se", "4c", 0.1136, 0.25, 0.4218], ["Se", "4c", 0.3166, 0.25, 0.2203], ["Se", "4c", 0.4892, 0.25, 0.607]], "relaxed_in": "r²SCAN+rVV10", "starting_structure": "a calculated one from the Materials Project"}, "values": {"band_gap_eV": 1.04, "gap_type": "indirect", "valence_top_at": "near k = (0.43, 0, 0)", "conduction_bottom_at": "Γ", "least_direct_gap_eV": 1.14, "least_direct_gap_at": "Γ", "band_gap_with_spin_orbit_eV": 1.03}, "ground_state": {"method": "r²SCAN+rVV10", "program": "dft", "energy_above_hull_meV_per_atom": 12, "band_gap_eV": 0.58, "magnetic_order": "none"}, "notes_on_the_results": {"notes": ["The gap with spin–orbit coupling is HSE06's, less the 0.01 eV that the coupling takes from the gap in r²SCAN on this structure.", "The remaining notes are on the crystal's structure and ground state.", "The crystal lies 12 meV per atom above another structure of this formula, one built by analogy with a form of SrLaCuS₃, in space group Pnma too but with its atoms arranged differently."]}, "run_times": {"this_property": ["HSE06 single point with band energies (24 atoms, 30 k-points, bands at 4 k-points): 88 s on 32 vCPUs (Intel Xeon).", "HSE06 single point (24 atoms, 30 k-points): 94 s on 32 vCPUs (Intel Xeon).", "r²SCAN single point (24 atoms, 16 k-points): 16 s on 4 vCPUs (Intel Xeon).", "r²SCAN single point (24 atoms, 80 k-points): 16 s on 16 vCPUs (Intel Xeon).", "r²SCAN single point with band energies, 3 runs (24 atoms, 36 k-points): from 21 s (bands at 7 k-points) to 43 s (bands at 65 k-points) on 16 vCPUs (Intel Xeon), summing to 94 s.", "r²SCAN+SOC single point with band energies (24 atoms, 30 k-points, with a search for the band edges over many further k-points): 2.3 min on 16 vCPUs (Intel Xeon).", "Together these used 2.7 vCPU-hours.", "Of these, the runs added for a study of the band edges with spin–orbit coupling (methods run: r²SCAN, r²SCAN+SOC) used 68 vCPU-minutes.", "A calculation may also rest on runs that weren't added for it."]}}